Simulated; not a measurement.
{"formula": "BaAg2SnSe2S2", "space_group": "C2", "property": "Bader charges", "method": {"name": "r²SCAN+rVV10, with Bader's analysis of the density", "program": "our DFT code", "known_error": "In our tests on over 100 crystals, our DFT code's and VASP's mean charges of an element differed by 0.01 e in the median, and by about 0.3 e at most, in perchlorates, where our DFT code's match a calculation with all the electrons."}, "notes": ["Sites are numbered by element in the order of the structure's list, and are given only where an element's atoms differ by 0.05 e or more.", "A Bader charge is not an oxidation state: in a salt it's usually smaller, and in an alloy it also counts how the atoms share the space.", "Our own script averages the atoms' charges, and gives any maximum of the density on a bond between two like atoms of a non-metal or metalloid to those atoms.", "The values leave out spin–orbit coupling.", "The remaining notes are on the crystal's structure and ground state.", "r²SCAN+rVV10 puts Cu's and Ag's filled d levels too high, so such a compound's gap is typically 0.6 to 1.1 eV too narrow, and can close."], "structure": {"cell": {"a": 9.968, "b": 8.215, "c": 7.001, "beta": 132.87}, "sites": [["Ag", "2a", 0, 0, 0], ["Ag", "2a", 0, 0.3648, 0], ["Ba", "2b", 0, 0.6959, 0.5], ["Sn", "2b", 0, 0.2025, 0.5], ["Se", "4c", 0.2031, 0.0254, 0.9035], ["S", "4c", 0.1897, 0.369, 0.4825]], "relaxed_in": "r²SCAN+rVV10", "starting_structure": "a calculated one from the Open Quantum Materials Database"}, "values": {"mean_charges_e": {"Ag": 0.32, "Ba": 1.52, "Sn": 1.44, "Se": -0.83, "S": -0.97}, "charges_of_unlike_sites_e": {"Ag1": 0.3, "Ag2": 0.35}, "mean_basin_volumes_Å3": {"Ag": 22.1, "Ba": 27.1, "Sn": 18.4, "Se": 31.4, "S": 28.8}}, "ground_state": {"method": "r²SCAN+rVV10", "program": "our DFT code", "energy_above_hull_meV_per_atom": 6, "magnetic_order": "none"}, "run_times": {"this_property": ["Our DFT code, r²SCAN+rVV10 single point with Bader charges (8 atoms, 192 k-points): 39 s on 4 vCPUs (AMD EPYC)."]}}